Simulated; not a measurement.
{"step": "AlH2(Me-amd)* → AlH2* + Me-amd*", "abbreviations": {"Me-amd": "N,N'-dimethylacetamidinate, C4H9N2"}, "face": "Al₃Sc(111)", "about": "Part of a network of reactions for the thermal atomic layer deposition of Al3Sc on itself. The slab was cut from the crystal at rev-vdW-DF2's lattice (a = 4.094 Å), and is 7.3 Å thick, with its lowest 50% of atoms held and Al and Sc outermost. In rev-vdW-DF2 it had the lowest surface energy of 9 endings of 5 low-index faces that aren't polar, each in its smallest cell, at chemical potentials midway between those of the film's equilibria with its two neighbouring solids. In rev-vdW-DF2's tests of this slab with Cl, CO and an adatom, a finer k-mesh than the energies' moved an energy of adsorption by up to 0.03 eV (2.3%), a wider cell (where the site was the same) by 0.04 eV (2.8%), and more held layers by 0.11 eV (7.6%), where the percentages are of those energies' mean size.", "method": "Plane-wave PAW DFT in our DFT code. rev-vdW-DF2 made the structures and vibrations, from starts that learned potentials proposed, and r²SCAN+rVV10, optB88-vdW and RPBE are single points on those structures. optB88-vdW is close kin to rev-vdW-DF2, so their agreement shows little, and RPBE has no dispersion, so it binds large fragments too weakly. A star marks what is adsorbed. Each fragment is alone in its cell on a clean face, where a film that grows is crowded and rough. Energies are electronic, with no zero-point energy unless they say so. The slab is Al48Sc16, with its lowest 32 atoms held, in a cell of 1.16 nm² by 25 Å, with a dipole correction. Its k-mesh is 2×2 shifted for structures and 3×3 shifted for energies, which are extrapolated from a Gaussian smearing of 0.2 eV. Each energy had a search for lower electronic states. rev-vdW-DF2's also tested for a magnet, and the other methods have spin only where it found one. Wavenumbers are with the slab held still, so by the reduced mass the stretch of a bond to one of its atoms is too low, by up to about half where that atom is much the lighter. Reactants and products are each at their lowest found, and apart, from runs that aren't among those timed here. Free molecules and solids were relaxed in rev-vdW-DF2 too, in cells and meshes of their own, and each method has one cutoff for them and the slab. Atoms count as bonded within 1.22 times the sum of their covalent radii plus 0.1 Å, and hollows of different stacking aren't told apart.", "search": "The learned potential PET-MAD began 32 scans, and refined the lowest, which it also tried at 24 other places. Another learned potential climbed from 32 copies of the lowest tops. DFT tried 4 of the lowest paths, and a lower one may exist. Moves between sites and conformers are taken to be faster than the step. One calculator jumped between all these structures, which is the likely cause of any warning on its trajectory's energy.", "known_errors": ["Against 15 barriers of small molecules on Ru, Rh, Ir and NiAl, derived from measurements (three are those of functionals that match molecular beams, one of them RPBE), the mean absolute error was 0.41 eV (46% of the mean size) in rev-vdW-DF2, 0.50 (55%) in r²SCAN+rVV10, 0.35 (39%) in optB88-vdW and 0.16 (18%) in RPBE. On average rev-vdW-DF2 put the 7 from the gas 0.56 eV (77%) too low, the 5 splittings on the surface 0.29 eV (31%) too low and the 3 recombinations 0.28 eV (22%) too high. In rev-vdW-DF2, 29 differences between them of over 0.2 eV (0.87 on average) were 58% off, and 86% had the right sign. So rev-vdW-DF2 missed our pass mark (0.2 eV and 25%, with differences under 50% off and 85% right in sign). RPBE met it. Trends between faces are barely tested. No measured case had a halogen, a precursor or a large ligand, or was on Mo or a silicide.", "In all 26 whole reactions that were checked against tabulated enthalpies (of metal halides, carbonyls and RuO₄), all four methods put the way from the gaseous precursor to the film too far uphill, by a mean 1.6 to 1.9 eV a molecule (47% to 57% of the mean size). Their spread doesn't show this error, and how it's shared among the steps is unknown.", "A random 162 steps were searched again on PET-MAD alone, about three times as hard and from another seed. In rev-vdW-DF2 its top was over 0.1 eV lower (about 14% of a typical barrier) in 24, and that much higher in 11. Only 10 of the lower ones were converged saddles that lead to the products, and those were at most 0.5 eV lower.", "As a test of the program alone, VASP made r²SCAN+rVV10 single points on the same structures for 1099 steps of smaller fragments without spin. Its barriers differed from our DFT code's by a mean 0.004 eV (0.6% of their mean size), and by at most 0.03."], "outcome": "The top is a saddle that was converged on DFT's forces, with a negative curvature along its mode. DFT relaxations from its two sides gave the structures before and after it. Those could stop at 0.05 eV/Å, so either may be a shelf and no true minimum. It's the highest point of a path of several stages, not all of which DFT followed. The reactants are still whole on both sides of this saddle, so it only changes how they're bound. A further search went on from there towards the products, and its top lies 0.09 eV lower in rev-vdW-DF2.", "top_above_the_reactants_eV": {"rev-vdW-DF2": 0.31, "r²SCAN+rVV10": 0.38, "optB88-vdW": 0.28, "RPBE": -0.27, "range": "0.65 eV, 210% of their mean size (0.10 eV without RPBE)"}, "top_above_the_free_molecule_eV": {"rev-vdW-DF2": -1.16, "r²SCAN+rVV10": -1.18, "optB88-vdW": -1.21, "RPBE": 0.07, "range": "1.28 eV, 141% of their mean size (0.05 eV without RPBE)", "signs": "differ, but only by RPBE's"}, "reaction_energy_eV": {"rev-vdW-DF2": -0.41, "r²SCAN+rVV10": -0.43, "optB88-vdW": -0.43, "RPBE": -0.52, "range": "0.11 eV, 25% of their mean size (0.02 eV without RPBE)", "signs": "agree"}, "rates": {"about": "By transition-state theory, at kT/h over the highest in free energy of the top and the two sides, with no tunnelling, diffusion or count of equivalent paths. Where two fragments meet, a constant is per site, and is to be multiplied by both coverages. The adsorbate's atoms vibrate harmonically on a rigid slab, with imaginary modes and those under 50 cm⁻¹ raised to that, which understates the entropy of what is loosely bound.", "°C": [200, 300, 400], "forward": {"rev-vdW-DF2_zero_point_change_to_the_top_eV": 0.01, "rev-vdW-DF2_prefactor_over_the_top_at_300_°C_per_s": "4.6e+14", "log10_rate_constant_per_s": {"rev-vdW-DF2": [11.1, 11.8, 12.3], "r²SCAN+rVV10": [10.3, 11.2, 11.7], "optB88-vdW": [11.4, 12.1, 12.5], "RPBE": [13.0, 13.1, 13.1], "range": [2.7, 1.9, 1.4], "range_without_RPBE": [1.1, 0.9, 0.8]}}, "backward": {"rev-vdW-DF2_zero_point_change_to_the_top_eV": 0.04, "rev-vdW-DF2_prefactor_over_the_top_at_300_°C_per_s": "7.0e+13", "log10_rate_constant_per_s": {"rev-vdW-DF2": [5.6, 7.1, 8.1], "r²SCAN+rVV10": [4.8, 6.4, 7.5], "optB88-vdW": [5.8, 7.3, 8.2], "RPBE": [6.4, 7.5, 8.2], "range": [1.6, 1.1, 0.7], "range_without_RPBE": [1.0, 0.9, 0.7]}}, "from_the_gas": {"about": "Of an ideal gas that is trapped at every collision, and then either leaves or takes this step, on 15 sites a nm².", "collisions_per_site_and_s_at_10_Pa": [7600.0, 6900.0, 6300.0], "log10_chance_per_collision": {"rev-vdW-DF2": [0.0, 0.0, 0.0], "r²SCAN+rVV10": [0.0, 0.0, 0.0], "optB88-vdW": [0.0, 0.0, 0.0], "RPBE": [-11.6, -10.8, -10.2], "range": [11.6, 10.8, 10.2], "range_without_RPBE": [0.0, 0.0, 0.0]}}}, "in_rev-vdW-DF2": {"apart": {"AlH2(Me-amd)*": "Al to 2 Al and 1 Sc; C to 1 Sc; H to 1 Sc (×2); N to 1 Al and 1 Sc; C to 1 Al; N to 1 Al", "AlH2*": "Al to 2 Al and 1 Sc; H to 1 Sc", "Me-amd*": "N to 1 Al and 1 Sc (×2); C to 1 Al and 1 Sc"}, "along_the_path": {"before": {"eV_against_the_top_on_the_structures_mesh": -0.19, "parting_Al1–N6_Å": 2.06, "bonded": "Al to 2 Al and 1 Sc; N to 1 Al; H to 1 Sc"}, "top": {"eV_against_the_top_on_the_structures_mesh": 0.0, "parting_Al1–N6_Å": 1.97, "bonded": "Al to 1 Al and 1 Sc; N to 1 Al; H to 1 Sc"}, "after": {"eV_against_the_top_on_the_structures_mesh": -0.22, "parting_Al1–N6_Å": 1.93, "bonded": "Al to 2 Al and 1 Sc; N to 1 Al; H to 1 Sc"}}, "at_the_top": {"bonds_to_the_slab_Å": {"Al1–Al(s)": [2.76], "Al1–Sc(s)": [2.88], "N12–Al(s)": [2.05], "H18–Sc(s)": [2.0]}, "own_bonds_Å": {"Al1–N6": 1.97, "C2–N6": 1.45, "N6–C7": 1.31, "C7–C8": 1.5, "C7–N12": 1.36, "N12–C13": 1.47, "Al1–H17": 1.61, "Al1–H18": 1.69}, "bader_charge_e": -0.54, "bader_charges_e": {"Al1": 1.88, "C2": 0.33, "N6": -1.37, "C7": 0.99, "C8": 0.0, "N12": -1.37, "C13": 0.31}, "work_function_eV": {"clean": 4.43, "with_it": 3.7}, "d_band_centre_of_the_bonded_atoms_when_clean_eV": 1.95, "largest_move_of_a_slab_atom_Å": 0.46, "wavenumbers_cm-1": "148i 49 61 74 90 95 113 139 172 191 207 233 249 285 322 380 414 497 545 556 618 697 796 945 995 1024 1073 1087 1089 1109 1136 1155 1332 1344 1383 1405 1413 1426 1433 1437 1440 1445 1455 1543 1794 2874 2883 2941 2952 2955 2989 2997 3016 3044", "structure_Å": "Al1 0.00 0.00 2.27; C2 -0.93 -2.77 3.33; H3 -1.90 -2.28 3.16; H4 -0.85 -3.03 4.40; H5 -0.91 -3.71 2.74; N6 0.13 -1.86 2.92; C7 1.41 -2.14 3.05; C8 1.90 -3.36 3.77; H9 1.76 -3.26 4.86; H10 2.97 -3.54 3.57; H11 1.33 -4.25 3.45; N12 2.23 -1.21 2.49; C13 3.50 -0.95 3.17; H14 4.26 -1.73 3.00; H15 3.91 0.00 2.78; H16 3.35 -0.83 4.25; H17 -0.98 0.58 3.40; H18 1.04 1.25 1.80; Sc(s) 0.86 1.24 -0.19; Al(s) -0.62 -1.25 -0.11; Al(s) 2.37 -1.24 0.44"}}, "notes": ["In RPBE the reactant lies above the free molecule at this structure, so that method's rates here mean little.", "No barrier was sought between the gas and its adsorbed state.", "In RPBE the top lies below the reactants or the products, so the barrier is only the rise to the higher of those."], "run_times": ["a search for a fragment's poses with the learned potential PET-MAD (82 atoms): 1,131 s on 16 vCPUs (AMD EPYC).", "a search for a step's saddles with the learned potential PET-MAD, 2 runs (82 atoms): 620 to 2,103 s each on 16 vCPUs (AMD EPYC).", "rev-vdW-DF2 search for a saddle and its ends in our DFT code, with the learned potential PET-MAD choosing the steps, 3 runs (82 atoms): 418 to 643 s each on 16 vCPUs (AMD EPYC).", "rev-vdW-DF2 relaxation of a slab in our DFT code (64 atoms): 17 s on 16 vCPUs (AMD EPYC).", "rev-vdW-DF2 single point on a slab in our DFT code, with a search for lower electronic states, 3 runs (64 to 82 atoms): 14 to 192 s each on 16 vCPUs (AMD EPYC).", "r²SCAN+rVV10 single point on a slab in our DFT code, with a search for lower electronic states, 2 runs (64 to 82 atoms): 59 to 68 s each on 16 vCPUs (AMD EPYC).", "optB88-vdW single point on a slab in our DFT code, with a search for lower electronic states, 2 runs (64 to 82 atoms): 23 to 42 s each on 16 vCPUs (AMD EPYC).", "RPBE single point on a slab in our DFT code, with a search for lower electronic states, 2 runs (64 to 82 atoms): 12 to 35 s each on 16 vCPUs (AMD EPYC).", "searches for saddles and their ends with a learned potential, and not DFT (82 atoms): 20 s on one shared H100.", "rev-vdW-DF2 force constants of an adsorbate by finite differences in our DFT code, 3 runs (82 atoms): 321 to 435 s each on 16 vCPUs (AMD EPYC, Intel Xeon)."]}